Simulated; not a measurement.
{"material": "amorphous Zr₅₄Ba₄₆ oxide", "family": "amorphous high-κ oxides", "design": {"base": "Zr", "second": "Ba", "second_percent": 46, "third": null, "third_percent": 0, "fourth": null, "fourth_percent": 0, "nitrogen": 0}, "nominal_atomic_percent": {"Ba": 18.11, "O": 60.63, "Zr": 21.26}, "method": "One cell of this glass, which learned potentials quenched from the melt and DFT then relaxed. One cell's values scatter about the glass's. Springs kept the hot anions from pairing. So fast a quench leaves more disorder than a real glass has, and the composition may really crystallise or unmix. VASP then calculated the cells in r²SCAN+rVV10 at one k-point, without spin. A cell counts as relaxed if no force is over 0.15 eV/Å. A learned potential proposes how the ions follow a strain or a field, and directions in which it slides are pinned. That can leave one cell's modulus a fifth too high. The moduli are Voigt's averages, an upper bound. Neighbours are counted within 1.32 times the cation's usual distance to its three nearest anions, and their means are over the cations. The mean bond length averages each kind of bond's median. The formation energy is from the elements' crystals and molecules, whose runs had their own cutoff and k-meshes, with no correction. The electrons' responses are plain r²SCAN's. The spectrum is of independent electrons on a finer mesh, with the empty bands raised by HSE06's shift. Tauc's line is fitted where α is 30,000 to 200,000 per cm, and no gap is given where it ends well below the cells' lowest transitions. The index is at 633 nm, from ε∞ in a finite field, with that spectrum's dispersion.", "check_against_measurements": {"summary": "Against measurements on dense films and bulk glasses of oxides and oxynitrides, this method's mean error, and its root-mean-square error in a change, were: density 1% low and 5% (45 cases); Young's modulus 18% low and 21% (29 cases); index 1% high and 3% (34 cases); dielectric constant κ 3% low and 37% (76 cases); Tauc gap 13% low and 23% (31 cases, and 1 with no value). Over amorphous materials of all sorts, they were 1% high and 2% for 50 bond lengths, and 1% high and 13% for 53 coordination numbers. No formation energy or thermal conductivity was compared.", "properties": {"density": {"bar": "met", "least_change_taken_as_resolved": "12%"}, "Young's modulus": {"bar": "missed, with an error in a change of 21% (23% among films), against a bar of 11% and 64% for predicting no change", "least_change_taken_as_resolved": "26%"}, "refractive index": {"bar": "missed, with an error in a change of 4.1% among films, against a bar of 3.5% and 19% for predicting no change", "least_change_taken_as_resolved": "7%"}, "dielectric constant κ": {"bar": "missed, with an error in a change of 37% (45% among films), against a bar of 15% and 90% for predicting no change", "least_change_taken_as_resolved": "57%"}, "Tauc gap": {"bar": "missed, with an error in a change of 23%, against a bar of 9% and 39% for predicting no change", "least_change_taken_as_resolved": "26%"}, "mean bond length": {"bar": "missed, with an error in a change of 2.7% among films, against a bar of 2% and 22% for predicting no change", "least_change_taken_as_resolved": "4%"}, "mean coordination number": {"bar": "missed, with an error in a change of 13% (15% among films), against a bar of 10% and 69% for predicting no change", "least_change_taken_as_resolved": "17%"}}}, "known_limit": "In the comparison with measurements, five of nine films with much La or Zr had a calculated κ of 1.6 to 1.8 times the measured one, though two of LaLuO₃ had a third too little. So a rise in κ that comes from adding either may not be real.", "atoms_in_the_cell": {"Ba": 18, "O": 60, "Zr": 21}, "density_g_per_cm3": 5.32, "youngs_modulus_gpa": 75.186, "mean_coordination": 6.59, "mean_bond_length_angstrom": 2.442, "formation_energy_ev_per_atom": -3.473, "bulk_modulus_gpa": 67.028, "shear_modulus_gpa": 28.63, "failures": [], "structure_from_the_learned_potential": {"cubic_cell_side_angstrom": 11.9, "positions_angstrom": {"Ba": [[2.355, 9.749, 10.798], [8.737, 2.726, 3.793], [6.229, 6.264, 2.654], [6.092, 0.695, 5.404], [3.276, 3.134, 5.368], [11.889, 11.259, 5.497], [9.999, 7.925, 4.821], [6.063, 11.745, 1.484], [11.498, 3.566, 10.797], [10.069, 10.516, 9.317], [1.861, 0.912, 8.614], [6.971, 4.365, 11.491], [6.455, 8.523, 5.875], [8.545, 2.017, 8.809], [11.519, 6.95, 10.687], [0.505, 9.119, 2.527], [7.918, 7.329, 9.044], [3.203, 2.79, 1.182]], "O": [[6.733, 0.316, 9.631], [1.273, 4.886, 9.322], [10.262, 10.223, 3.805], [4.894, 10.576, 4.382], [7.386, 9.603, 8.185], [10.904, 3.979, 2.74], [5.744, 3.294, 6.316], [10.083, 1.239, 10.741], [11.262, 4.829, 5.607], [1.633, 4.918, 0.048], [4.02, 7.921, 1.032], [3.136, 6.873, 10.297], [9.152, 3.153, 6.313], [1.57, 3.492, 3.293], [9.219, 8.404, 10.974], [3.877, 8.293, 6.466], [10.281, 1.216, 2.01], [2.577, 9.587, 4.307], [6.067, 3.07, 9.314], [8.752, 7.384, 2.042], [1.216, 0.39, 3.146], [8.225, 10.53, 1.061], [5.11, 10.858, 7.23], [1.988, 6.495, 3.02], [0.729, 11.709, 10.551], [11.192, 6.545, 2.935], [3.828, 4.873, 8.276], [10.882, 3.943, 8.171], [0.655, 7.997, 5.296], [5.682, 6.477, 7.16], [11.15, 6.557, 7.708], [1.244, 7.869, 0.467], [0.232, 8.94, 9.409], [8.031, 4.564, 2.225], [4.298, 1.439, 3.318], [1.226, 3.086, 6.95], [4.582, 8.691, 9.263], [11.048, 0.884, 7.568], [8.432, 6.52, 6.139], [3.302, 2.696, 10.318], [5.558, 1.976, 0.137], [5.656, 6.108, 9.749], [3.558, 10.708, 1.869], [6.759, 6.853, 0.219], [6.298, 8.912, 2.398], [2.905, 0.323, 5.641], [6.296, 9.244, 11.076], [2.001, 6.956, 7.467], [7.836, 0.354, 3.415], [0.683, 1.981, 0.793], [4.104, 11.68, 9.852], [11.186, 1.805, 4.679], [4.219, 5.24, 0.279], [1.757, 10.133, 7.302], [9.798, 5.2, 11.802], [4.361, 7.412, 4.018], [10.987, 10.691, 1.039], [7.993, 4.741, 8.374], [10.668, 9.454, 6.981], [1.959, 5.389, 5.435]], "Zr": [[5.09, 7.485, 11.135], [0.105, 2.107, 2.795], [5.91, 4.519, 7.834], [11.423, 0.454, 0.066], [0.456, 5.158, 3.841], [9.481, 5.07, 6.994], [11.177, 2.55, 6.563], [0.827, 5.155, 7.371], [4.416, 9.079, 2.854], [9.696, 5.567, 1.814], [2.489, 6.473, 1.033], [0.38, 8.473, 7.505], [5.866, 10.42, 9.172], [2.542, 7.348, 5.108], [3.451, 10.314, 6.234], [5.092, 1.543, 10.21], [4.0, 7.033, 8.207], [3.106, 11.791, 3.56], [7.941, 8.593, 0.555], [9.412, 11.321, 2.446], [3.068, 4.775, 10.272]]}}, "structure_relaxed_by_dft": {"cubic_cell_side_angstrom": 11.862, "positions_angstrom": {"Ba": [[2.311, 9.721, 10.728], [8.665, 2.729, 3.799], [6.092, 6.153, 2.521], [6.097, 0.696, 5.406], [3.265, 3.133, 5.343], [11.857, 11.223, 5.489], [9.918, 7.898, 4.741], [6.049, 11.712, 1.442], [11.538, 3.549, 10.74], [9.967, 10.483, 9.311], [1.848, 0.917, 8.563], [7.033, 4.311, 11.395], [6.467, 8.523, 5.896], [8.528, 2.002, 8.772], [11.463, 6.918, 10.644], [0.508, 9.101, 2.515], [7.837, 7.286, 9.082], [3.199, 2.802, 1.183]], "O": [[6.739, 0.307, 9.68], [1.346, 4.872, 9.292], [10.242, 10.205, 3.792], [4.907, 10.531, 4.365], [7.426, 9.601, 8.232], [10.836, 3.979, 2.759], [5.752, 3.309, 6.226], [10.025, 1.267, 10.711], [11.203, 4.833, 5.593], [1.681, 4.876, 0.044], [4.029, 7.885, 1.026], [3.079, 6.879, 10.293], [9.12, 3.171, 6.32], [1.548, 3.509, 3.277], [9.193, 8.374, 10.956], [3.886, 8.261, 6.439], [10.226, 1.248, 1.978], [2.578, 9.561, 4.32], [6.019, 3.009, 9.211], [8.688, 7.324, 2.052], [1.222, 0.413, 3.159], [8.207, 10.506, 1.047], [5.13, 10.801, 7.233], [2.002, 6.502, 3.01], [0.724, 11.713, 10.504], [11.165, 6.541, 2.873], [3.773, 4.831, 8.13], [10.89, 3.935, 8.167], [0.619, 7.976, 5.252], [5.7, 6.474, 7.181], [11.12, 6.534, 7.731], [1.227, 7.856, 0.457], [0.186, 8.918, 9.375], [7.973, 4.515, 2.167], [4.303, 1.44, 3.308], [1.221, 3.055, 6.905], [4.63, 8.607, 9.234], [10.981, 0.887, 7.547], [8.438, 6.568, 6.243], [3.298, 2.691, 10.291], [5.568, 2.008, 0.145], [5.449, 5.926, 9.737], [3.544, 10.662, 1.873], [6.769, 6.814, 0.096], [6.302, 8.86, 2.343], [2.931, 0.323, 5.642], [6.257, 9.241, 11.077], [1.982, 6.963, 7.425], [7.801, 0.344, 3.404], [0.693, 1.982, 0.803], [4.103, 11.622, 9.848], [11.103, 1.776, 4.658], [4.247, 5.241, 0.325], [1.765, 10.088, 7.311], [9.773, 5.146, 11.745], [4.375, 7.384, 4.013], [10.959, 10.669, 1.033], [7.968, 4.724, 8.403], [10.601, 9.436, 6.938], [1.945, 5.377, 5.418]], "Zr": [[5.047, 7.459, 11.096], [0.085, 2.117, 2.789], [5.889, 4.499, 7.78], [11.372, 0.475, 0.061], [0.445, 5.171, 3.838], [9.483, 5.091, 7.031], [11.122, 2.548, 6.531], [0.857, 5.121, 7.365], [4.439, 9.049, 2.857], [9.654, 5.521, 1.797], [2.473, 6.456, 1.007], [0.332, 8.44, 7.473], [5.873, 10.386, 9.202], [2.525, 7.343, 5.08], [3.456, 10.277, 6.244], [5.075, 1.531, 10.193], [3.97, 6.995, 8.157], [3.108, 11.758, 3.556], [7.905, 8.562, 0.584], [9.387, 11.308, 2.432], [3.165, 4.771, 10.219]]}}, "run_times": ["melt and quench on the learned potential PET-MAD-S 1.6 (with VASP's single points, to correct its pressure), 6 runs (99 atoms): 7,254 to 11,470 s each on 4 vCPUs (AMD EPYC).", "r²SCAN+rVV10 relaxation in VASP, 6 runs (99 atoms): 393 to 2,442 s each on 16 vCPUs (AMD EPYC, Intel Xeon).", "r²SCAN response to a field in VASP, 4 runs (99 atoms): 1,418 to 8,792 s each on 16 vCPUs (AMD EPYC, Intel Xeon).", "r²SCAN+rVV10 force constants in VASP, 4 runs (99 atoms): 804 to 1,635 s each on 16 vCPUs (AMD EPYC, Intel Xeon).", "r²SCAN+rVV10 elastic constants in VASP, 6 runs (99 atoms): 1,224 to 1,883 s each on 16 vCPUs (AMD EPYC, Intel Xeon).", "HSE06 levels in VASP, 4 runs (99 atoms): 364 to 576 s each on 16 vCPUs (AMD EPYC, Intel Xeon).", "r²SCAN optical spectrum in VASP, 4 runs (99 atoms): 849 to 2,268 s each on 16 vCPUs (AMD EPYC, Intel Xeon)."]}